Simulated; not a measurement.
{"formula": "CaLa4Zn", "space_group": "P4/mmm", "property": "orbital make-up of the electronic states", "method": {"name": "r²SCAN, with Löwdin's projections of the states", "program": "our DFT code", "known_error": "In our tests on 61 crystals, our DFT code and VASP agreed within 0.05 eV on a centre and 1 point on a share nine times in ten, but another choice of orbitals often changes a share by 10 to 60% of itself, and typically moves a centre by 0.1 eV, or by 0.3 for an early metal's d and 0.7 for a metal's p."}, "notes": ["Our DFT code projects the states on free atoms' orbitals, made orthogonal by Löwdin's method, and our own script averages over energy, so counts and shares are approximate.", "A shell's centre is the mean energy of the middle 80% of its filled states, over all its element's atoms, and its marks are the means around their 10% and 90% points. Its count includes its share of the bonds, so a formally empty shell has one too.", "In our tests against measurement (in arXiv:1505.05245 and arXiv:2007.11150), r²SCAN put the d states of Zn and Cd 1.6 to 3.2 eV too high.", "Energies are from the Fermi level, and states are counted down to −12 eV, or −17 for La 5d and Zn 3d. A shell may have gaps between its marks, so its centre is a mean and needn't be a level. Weight in a distant band can pull a mark far out, and the centre too.", "Densities of states are of both spins, and are converged to about 5%, except beside narrow peaks and in dips. Those at the Fermi level are averaged over about 0.1 eV, so beside a steep edge they take in its tail.", "The rest of the states lies in shells that aren't named, such as most elements' outer s, or in no orbital, as between the atoms. Most metals' empty p shells aren't projected on, so their neighbours' counts and shares take in part of that weight.", "The empty d shell of Ca is projected on for the shares, and not for the counts.", "The d shells of Ca and La are wide enough to take in part of the neighbours' states, so their weight in the filled states and at the Fermi level can be too high.", "The f shell of La is empty in the free atom, so its count is mixed in from other states, and its weight in the filled states and at the Fermi level depends much on the projection.", "The remaining notes are on the crystal's structure and ground state.", "r²SCAN can give a metal moments that are too large, or that the real one lacks, and can choose the wrong order."], "caution": "The crystal's structure or ground state is in some doubt; see the notes after the results.", "structure": {"cell": {"a": 3.807, "c": 14.657}, "sites": [["Ca", "1a", 0, 0, 0], ["La", "2g", 0, 0, 0.3759], ["La", "2h", 0.5, 0.5, 0.1982], ["Zn", "1d", 0.5, 0.5, 0.5]], "relaxed_in": "r²SCAN", "starting_structure": "a calculated one from the Alexandria database"}, "values": {"filled_shells": {"La 5d": {"electrons_per_atom": 2.4, "centre_eV": -0.91, "lower_mark_eV": -2.5, "upper_mark_eV": -0.2}, "La 4f": {"electrons_per_atom": 0.1, "centre_eV": -0.63, "lower_mark_eV": -2.0, "upper_mark_eV": -0.1}, "Zn 3d": {"electrons_per_atom": 9.9, "centre_eV": -7.14, "lower_mark_eV": -7.2, "upper_mark_eV": -7.1}}, "states_at_the_fermi_level_per_eV_per_atom": 1.11, "mean_states_per_eV_per_atom_in_ranges_from_the_fermi_level": {"−1.5 to 0 eV": 1.19, "−0.3 to 0 eV": 1.22, "0 to 0.3 eV": 1.06, "0 to 1.5 eV": 1.4}, "shares_at_the_fermi_level_percent": {"La 5d": 68, "Ca 3d": 10, "La 4f": 7, "the rest": 14}, "states_at_the_fermi_level_per_eV_per_atom_of_its_element": {"Ca 3d": 0.68, "La 5d": 1.13, "La 4f": 0.12, "Zn 3d": 0.014}}, "ground_state": {"method": "r²SCAN", "program": "our DFT code", "energy_above_hull_meV_per_atom": 29, "magnetic_order": "antiferromagnetic"}, "notes_on_the_results": {"notes": ["Within 1.5 eV of the Fermi level the density of states, per eV and atom and averaged over about 0.1 eV, is highest (2.40) at the upper end of that range. Within 1.5 eV of the Fermi level it is lowest (0.86) at +0.35 eV.", "The remaining notes are on the crystal's structure and ground state.", "In its magnetic order, a distortion strains the crystal by up to 0.4%, which is averaged out in the structure that is given."]}, "run_times": {"this_property": ["Our DFT code, r²SCAN single point with density of states, 6 runs (12 atoms, 765-point k-mesh for the density of states, spin-polarised): from 2.3 min (135 k-points) to 8.1 min (392 k-points) on 16 vCPUs (AMD EPYC), summing to 27 min.", "Our DFT code, r²SCAN single point with density of states, 2 runs (12 atoms, 392 k-points, 765-point k-mesh for the density of states, spin-polarised): 4.8 to 5.5 min each on 32 vCPUs (AMD EPYC).", "Our DFT code, r²SCAN single point with density of states, with its SCF unconverged, 2 runs (12 atoms, 392 k-points, 765-point k-mesh for the density of states, spin-polarised): 7.0 to 8.2 min each on 16 vCPUs (AMD EPYC).", "Together these used 17 vCPU-hours.", "Of these, the runs added for the analysis of the shells (methods run: r²SCAN) used 8.8 vCPU-hours.", "Of these, the runs added for the analysis of the Fermi level (methods run: r²SCAN) used 8.0 vCPU-hours.", "A calculation may also rest on runs that weren't added for it."]}}